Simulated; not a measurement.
{"formula": "Mn2Pd9Cu", "space_group": "P4/mmm", "property": "Bader charges", "method": {"name": "r²SCAN, with Bader's analysis of the density", "program": "our DFT code", "known_error": "In our tests on over 100 crystals, our DFT code's and VASP's mean charges of an element differed by 0.01 e in the median, and by about 0.3 e at most, in perchlorates, where our DFT code's match a calculation with all the electrons."}, "notes": ["Sites are numbered by element in the order of the structure's list, and are given only where an element's atoms differ by 0.05 e or more.", "A Bader charge is not an oxidation state: in a salt it's usually smaller, and in an alloy it also counts how the atoms share the space.", "Our own script averages the atoms' charges, and gives any maximum of the density on a bond between two like atoms of a non-metal or metalloid to those atoms.", "Electrons between the atoms, as in an electride, count as an atom's unless the density has a maximum there.", "The remaining notes are on the crystal's structure and ground state.", "r²SCAN can give a metal moments that are too large, or that the real one lacks, and can choose the wrong order."], "caution": "The crystal's structure or ground state is in some doubt; see the notes after the results.", "values": {"mean_charges_e": {"Mn": 0.98, "Pd": -0.25, "Cu": 0.31}, "charges_of_unlike_sites_e": {"Pd1": -0.12, "Pd2": -0.32, "Pd3": -0.31, "Pd4": -0.22}, "mean_basin_volumes_Å3": {"Mn": 10.7, "Pd": 15.8, "Cu": 11.3}}, "structure": {"cell": {"a": 3.889, "c": 11.599}, "sites": [["Mn", "2g", 0, 0, 0.3311], ["Pd", "1c", 0.5, 0.5, 0], ["Pd", "2e", 0, 0.5, 0.5], ["Pd", "2h", 0.5, 0.5, 0.3318], ["Pd", "4i", 0, 0.5, 0.1634], ["Cu", "1a", 0, 0, 0]], "relaxed_in": "r²SCAN", "starting_structure": "a calculated one from the Alexandria database"}, "ground_state": {"method": "r²SCAN", "program": "our DFT code", "energy_above_hull_meV_per_atom": 12, "magnetic_order": "antiferromagnetic", "kind_of_order_is_decided_in_this_method": false}, "notes_on_the_results": {"notes": ["The remaining notes are on the crystal's structure and ground state.", "The magnetic order is undecided, since the lowest states are too close to rank with confidence."]}, "run_times": {"this_property": ["Our DFT code, r²SCAN single point with Bader charges (24 atoms, 324 k-points, spin-polarised): 99 s on 16 vCPUs (AMD EPYC)."]}}